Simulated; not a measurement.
{"formula": "LiTaO3", "space_group": "R3c", "property": "point defect", "of": {"defect": "Gd on Li's site"}, "method": {"name": "r²SCAN supercell at one k-point, searched from several starting structures in PBEsol, corrected for its size, and set against HSE06's band edges, with the energies of the states that are stable or nearly so from a larger supercell of 190 atoms, with the 4f electrons of Gd held in the core, as many as Gd³⁺ has, but put in the valence for a final correction to the energy", "program": "VASP 6.6.1, with our DFT code for the band edges and the permittivity, and pydefect 0.10.1 for the correction", "known_error": "This sort of defect wasn't checked systematically, but donors' levels deeper than 0.1 eV were 0.4 eV from measured ones on average, and anion vacancies' 0.6 eV; any level at which the 4f shell of Gd gains or loses an electron is missing, and so is any charge that needs one; formation energies were 0.5 eV off for Schottky and Frenkel pairs, nearly all in halides, and a like calculation of neutral oxygen vacancies was 0.8 eV off; those tests had no larger supercell. The correction for Gd's 4f electrons hasn't been checked against measurement."}, "notes": ["Charges from +2 to 0 were calculated, in a supercell of 80 atoms whose images lie 10.3 Å apart. There, at one mean-value k-point, away from Γ, VASP relaxed ten defect structures with PBEsol, and then, with r²SCAN, the best at each charge that the defect held. A relaxation stops, often at its first step in the second functional, once it is predicted to gain under 4 meV more in the first or 8 meV in the second, and that gain is counted. One that runs out of steps may have up to 50 meV left. The size correction (after Kumagai and Oba) uses a static permittivity of 33 to 39 by axis.", "Only the nearest neighbours are listed, so longer bonds may be left out. In such a compound of Ta, HSE06's gap may be too wide as well as too narrow, and the levels' depths err with it. The edges' error also passes into the formation energies of charged states, and of those with a shallow or localised carrier.", "The remaining notes are on the crystal's structure and ground state.", "In a wide-gap oxide of Ti, V, Nb, Ta, Mo or W, the gap in r²SCAN is typically 0 to 15% below the measured edge of absorption, by our tests.", "With spin–orbit coupling a gap in r²SCAN is usually too narrow, so it needn't be nearer the real one than the gap without."], "caution": "Some of these results are doubtful; see the notes after them.", "values": {"host_band_gap_eV": 5.38, "stable_charges": [2, 1, 0], "further_charges_may_be_stable": true, "transition_levels": [{"charges": "+2/+1", "above_valence_band_eV": 4.88, "below_conduction_band_eV": 0.5}, {"charges": "+1/0", "above_valence_band_eV": null, "below_conduction_band_eV": null}], "formation_energy_with_fermi_level_at_valence_band_top_eV": {"+2": -7.21, "+1": -2.33, "0": null}, "formation_energy_with_fermi_level_in_mid_gap_eV": -1.83, "growth_for_these_energies": {"favours_the_defect": "most", "chemical_potentials_from_elements_at_0_K_eV": {"Gd": -3.24, "Li": -1.28}, "in_equilibrium_with": ["solid GdTaO₄ from the Materials Project", "solid LiTaO₂ (structure by analogy)"]}, "unpaired_electrons_outside_4f_shells": {"+2": 0, "+1": 1}}, "structure": {"cell": {"a": 5.136, "c": 13.8}, "sites": [["Li", "6a", 0, 0, 0], ["Ta", "6a", 0, 0, 0.2168], ["O", "18b", 0.0471, 0.3437, 0.2856]], "relaxed_in": "r²SCAN", "starting_structure": "a measured one from the Crystallography Open Database"}, "ground_state": {"method": "r²SCAN", "program": "our DFT code", "energy_above_hull_meV_per_atom": 0, "magnetic_order": "none"}, "notes_on_the_results": {"notes": ["Aligned by the mean electrostatic potential, HSE06's valence-band top lies 0.73 eV below r²SCAN's, and its conduction-band bottom 0.31 eV above r²SCAN's, whose gap is 4.35 eV with the supercell's settings. These values leave out spin–orbit coupling, which narrows the ground state's gap by 0.13 eV. Unless it is said below, a deep level stays put while those edges move, so its depth changes by that edge's shift.", "With r²SCAN, VASP also relaxed the states that are stable or nearly so in a larger supercell, of 190 atoms whose images lie 13.7 Å apart, and corrected them likewise. That changed their energies by +0.15 eV at +2 and −0.07 eV at +1 with the electron trapped. The results include those changes, while the structures, the relaxation that follows a capture and any other state's energy are the first cell's. Counting from the valence-band top, the first cell alone gave (+2/+1) at 5.10 eV; (+1/0) not settled. A still larger cell might move (+2/+1) and the formation energy by up to as much again, either way.", "At the level (+2/+1) the electron is localised on a single Ta (one with 6 O neighbours), though it is at the point of spreading. Its energy is taken from the orbital that it fills, in the distorted cell with that orbital empty, since r²SCAN would spread it out, and moves with the conduction-band bottom from r²SCAN to HSE06. The level (+1/0) isn't given: a further electron may well be held like the one before it, but this method can't show how deeply. It isn't known whether the defect can turn negative.", "At a charge of +2, it has 6 O at 2.18 to 2.48 Å, where Li had 6 O at 2.04 to 2.27 Å, and lies 0.4 Å off the site. At a charge of +1 the defect has the localised electron. 52% of its orbital is on one Ta, with 11% on another Ta nearby. The first Ta's 6 bonds to O, of 1.90 to 2.08 Å, change by between −0.01 and +0.10 Å.", "At a charge of +1 the defect can capture a hole from the valence-band top, which frees 4.88 eV. Its luminescence isn't settled, since no structure was found in which the atoms are at rest and the carrier is still tightly trapped in the same way. The hole is taken from its band's edge, though by this method it first traps itself in this crystal, by 0.79 eV, which would lower the zero-phonon line by as much.", "The 4f electrons of Gd are held in the core, so any band edge, level or trapping that they would bring is left out. But the competing phases have those electrons in the valence. So VASP repeated the finished first supercell that way at a charge of +2, with the atoms held and seven more unpaired electrons, and likewise the ferromagnetic metal. That moved the formation energy by +0.38 eV at +2, which the energies here include. The change at +2 is taken to hold at charges of +1 and 0 too, where Gd's own state is much the same.", "By this method an electron also traps itself in the perfect crystal, by perhaps 0.17 eV, so no more than the rest of its depth binds it to the defect.", "These numbers aren't settled, and are only for information. With the Fermi level at the valence-band top, the formation energy came out at 3.04 eV or less at a charge of 0. A bound isn't a run's energy, but that of the next charge with a weakly bound carrier added.", "O₂ is taken as no richer than at 1000 K and 1 bar, and all else is at 0 K. With the Fermi level less than 3.60 eV above the valence-band top its energy is below zero, so it would form until it had pushed the Fermi level back.", "The remaining notes are on the crystal's structure and ground state.", "Learned potentials relaxed some other structures of this formula and put them higher, and DFT didn't calculate them, so one may still be lower."]}, "run_times": {"this_property": ["Our DFT code, r²SCAN single point (10 atoms, 108 k-points): 4 s on 4 vCPUs (Intel Xeon 6975P-C).", "Our DFT code, HSE06 single point with band energies (10 atoms, 4×4×4 k-mesh, bands at 3 k-points): 14 s on 16 vCPUs (Intel Xeon).", "Our DFT code, r²SCAN single point with band energies (10 atoms, 6×6×6 k-mesh, bands at 4 k-points): 6 s on 4 vCPUs (AMD EPYC 9R45).", "Our DFT code, r²SCAN DFPT Γ-point phonons, permittivity and Born charges with their ground state (10 atoms, 108 k-points, 108-point k-mesh for the density and further k-points of its own for the field's response): 42 s on 4 vCPUs (Intel Xeon Platinum 8259CL).", "pydefect, finite-size charge corrections, 15 runs: 1 to 8 s each on 4 vCPUs, summing to 39 s.", "Its runs, timed or not, include those on the perfect crystal, and any on an element, but not those behind its hull of competing phases."]}}